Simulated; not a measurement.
{"formula": "HgBeTe2", "space_group": "I-42d", "property": "point defect", "of": {"defect": "F on Te's site"}, "method": {"name": "HSE06 supercell at one k-point, with the atoms held where r²SCAN+rVV10 left them after a search in PBEsol, and corrected for its size", "program": "VASP 6.6.1, with our DFT code for the band gap and the permittivities, and pydefect 0.10.1 for the correction", "known_error": "Twenty donors' levels were 0.13 eV from measured ones on average, but the eight deeper than 0.1 eV were 0.3 off and the worst 1.2."}, "notes": ["Charges from +1 to −3 were calculated, in a supercell of 48 atoms whose images lie 11.3 Å apart. There, at one mean-value k-point, away from Γ, VASP relaxed 20 defect structures with PBEsol, and then, with r²SCAN+rVV10, the best at each charge that the defect held. A relaxation stops, often at its first step in the second functional, once it is predicted to gain under 4 meV more in the first or 8 meV in the second, and that gain is counted. One that runs out of steps may have up to 50 meV left. The size correction (after Kumagai and Oba) uses a static permittivity of 14.5 to 15.0 by axis.", "Only the nearest neighbours are listed, so longer bonds may be left out.", "The remaining notes are on the crystal's structure and ground state.", "The gap in r²SCAN+rVV10 is typically 20 to 30% too narrow, by our tests.", "With spin–orbit coupling a gap in r²SCAN+rVV10 is usually too narrow, so it needn't be nearer the real one than the gap without."], "structure": {"cell": {"a": 6.127, "c": 11.804}, "sites": [["Hg", "4a", 0, 0, 0], ["Be", "4b", 0, 0, 0.5], ["Te", "8d", 0.3021, 0.25, 0.125]], "relaxed_in": "r²SCAN+rVV10", "starting_structure": "a calculated one from the Alexandria database"}, "values": {"host_band_gap_eV": 1.91, "stable_charges": [1, -1, -3], "transition_levels": [{"charges": "+1/-1", "above_valence_band_eV": 0.91, "below_conduction_band_eV": 1.0}, {"charges": "-1/-3", "above_valence_band_eV": 1.49, "below_conduction_band_eV": 0.42}]}, "ground_state": {"method": "r²SCAN+rVV10", "program": "our DFT code", "energy_above_hull_meV_per_atom": 13, "magnetic_order": "none"}, "notes_on_the_results": {"notes": ["VASP then ran HSE06 on five of the defect's structures and on the perfect cell, with the atoms held. Those are the states that were stable in r²SCAN or might become so, and the hybrid hasn't tested any other charge. The valence-band top is the perfect cell's highest level, moved by r²SCAN's step from its k-point to the true top, and the gap of 1.9 eV is HSE06's by our DFT code. These values leave out spin–orbit coupling, which narrows the ground state's gap by 0.27 eV.", "As the Fermi level rises through the gap, the defect's charge goes from +1 to −1, then −3. (+1/−1) lies 0.91 eV above the valence-band top and 1.00 eV below the conduction-band bottom. It takes more than one electron at once (negative U), and there the charge 0 lies 0.43 eV higher. (−1/−3) lies 1.49 eV above the valence-band top and 0.42 eV below the conduction-band bottom. It takes more than one electron at once (negative U), and there the charge −2 lies 0.26 eV higher.", "Counting from the valence-band top, the study from r²SCAN+rVV10's energies, in the same gap, has (+1/−1) at 0.68 eV; (−1/−3) at 1.38 eV.", "At a charge of +1, it has 2 Be at 1.61 Å, where Te had 2 Be at 2.45 Å and 2 Hg at 2.82 Å (of which 2 Hg are now 4.05 to 4.09 Å away), and lies 0.9 Å off the site. At a charge of −1, it has 2 Be at 1.60 Å, where Te had 2 Be at 2.45 Å and 2 Hg at 2.82 Å (of which 2 Hg are now 3.19 to 3.23 Å away), and lies 1.2 Å off the site, and 2 Hg atoms have moved 0.8 Å towards the defect's site. At a charge of −3, it has 2 Be at 1.54 Å, where Te had 2 Be at 2.45 Å and 2 Hg at 2.82 Å (of which 2 Hg are now 3.04 to 3.19 Å away), and lies 1.4 Å off the site, and one Be atom has moved 1.8 Å towards the defect's site."]}, "run_times": {"this_property": ["Our DFT code, r²SCAN single point, 2 runs (8 atoms): 9 s (75 k-points) and 15 s (200 k-points) on 4 vCPUs (AMD EPYC).", "Our DFT code, r²SCAN single point with band energies, 3 runs (8 atoms): from 8 s (5×5×5 k-mesh, bands at 4 k-points) to 14 s (75 k-points, bands at 19 k-points) on 4 vCPUs (AMD EPYC), summing to 36 s.", "Our DFT code, HSE06 single point with band energies (8 atoms, 75 k-points, bands at 3 k-points): 49 s on 16 vCPUs (AMD EPYC).", "Our DFT code, r²SCAN DFPT Γ-point phonons, permittivity and Born charges with their ground state (8 atoms, 5×5×5 k-mesh, 7×7×7 k-mesh for the density and further k-points of its own for the field's response): 84 s on 16 vCPUs (AMD EPYC).", "pydefect, finite-size charge corrections, 25 runs: 2 to 4 s each on 4 vCPUs, summing to 57 s.", "Its runs, timed or not, include those on the perfect crystal, and the semilocal search for the defect's structures."]}}